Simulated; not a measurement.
{"formula": "TlPdSe", "space_group": "C2/m", "property": "plasma frequency and Fermi velocity", "method": {"name": "r²SCAN+rVV10", "program": "The DFT code and BoltzTraP2 26.3.1", "known_error": "In our tests on 28 metals, its plasma frequencies missed the measured ones by 13% in the median and were mostly too high, most of all in the magnets Fe and FeSn, at 1.7 and 2.6 times the measured."}, "notes": ["BoltzTraP2 interpolated the bands from 1026 irreducible k-points. The sums over the Fermi surface are at 300 K, without spin–orbit coupling. The plasma frequency is Drude's, unscreened. All electrons are taken to have one mean free path λ, which isn't calculated. Correlations that make electrons heavier are left out."], "structure": {"cell": {"a": 13.131, "b": 3.699, "c": 5.933, "beta": 87.47}, "sites": [["Tl", "4i", 0.1552, 0, 0.6401], ["Pd", "2a", 0, 0, 0], ["Pd", "2d", 0, 0.5, 0.5], ["Se", "4i", 0.3943, 0, 0.8533]], "relaxed_in": "r²SCAN+rVV10", "starting_structure": "a calculated one from the Alexandria database"}, "values": {"plasma_frequency_eV": 1.66, "rms_fermi_velocity_1e5_m_per_s": 4.7, "resistivity_times_mean_free_path_1e-16_ohm_m2": 89.0, "lowest_plasma_frequency_eV": 0.86, "highest_plasma_frequency_eV": 2.1, "resistivity_times_mean_free_path_along_best_axis_1e-16_ohm_m2": 55.2, "resistivity_times_mean_free_path_along_worst_axis_1e-16_ohm_m2": 274}, "ground_state": {"method": "r²SCAN+rVV10", "program": "dft", "energy_above_hull_meV_per_atom": 37, "magnetic_order": "none"}, "notes_on_the_results": {"notes": ["The plasma frequency is 2.10 eV at 2° from a, 1.76 along b and 0.86 at 2° from the normal to the ab plane, with a root mean square of 1.66. On their own k-mesh, these sums have 0.11 states per eV and atom at the Fermi level.", "The resistivity times λ is 55.2 × 10⁻¹⁶ Ω m² at 2° from a, 83.7 along b and 274 at 2° from the normal to the ab plane, with a harmonic mean of 89.0.", "The remaining notes are on the crystal's structure and ground state.", "Spin–orbit coupling takes the ground state's density of states at the Fermi level from 0.12 to 0.15 per eV per atom."]}, "run_times": {"this_property": ["r²SCAN+rVV10 single point with band energies, 5 runs (6 atoms, 360 k-points): from 10 s (bands at 384 k-points) to 17 s (bands at 1,026 k-points) on 16 vCPUs (Intel Xeon), summing to 66 s.", "BoltzTraP2, band interpolation and Boltzmann transport, 3 runs (6 atoms, 2 bands): from 3 s (153 irreducible k-points) to 6 s (1,026 irreducible k-points) on 4 vCPUs (AMD EPYC), summing to 12 s.", "Together these used 18 vCPU-minutes."]}}